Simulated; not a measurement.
{"formula": "SrMg6Ga2", "space_group": "P4/mmm", "property": "relaxed structure and formation energy", "method": {"name": "r²SCAN", "program": "dft", "known_error": "On alloys and other crystals with few anions or none in our tests, it missed measured formation enthalpies by 0.05 eV per atom and volumes by 1.5% on average. Its competing phases and elements may have used any of our builds. Put on one zero, their energies agreed within 0.13 meV per atom in nine of ten, but about one magnetic run in fifty ended in another state."}, "notes": ["A learned potential took the relaxation's first steps, and DFT finished it. No distortion of lower symmetry was looked for, except any that an order of spins or orbitals brings, so the crystal may be unstable against one.", "The hull is built from a list of measured and predicted phases of these elements, in the same method. Most of those were relaxed by a learned potential and then loosely by DFT, which in a few left the potential's cell as it was.", "The states at the Fermi level are averaged over about 0.1 eV.", "A label such as Mg1 counts that element's sites, in the structure's order.", "The formation energy is relative to fcc Sr (ferromagnetic in r²SCAN, unlike the real metal; the moments lower that metal by about 8 meV per Sr atom), hcp Mg and α-Ga.", "Our list of phases has no other structure of this formula, so none was compared."], "values": {"formation_energy_eV_per_atom": -0.213, "energy_above_hull_meV_per_atom": 3, "cohesive_energy_eV_per_atom": 2.18, "band_gap_eV": 0.0, "states_at_fermi_level_per_eV_per_atom": 0.35, "unenhanced_sommerfeld_coefficient_mJ_per_K2_per_mol_of_atoms": 0.82, "density_g_per_cm3": 2.93, "volume_Å3_per_atom": 23.49, "magnetic_order": "none", "dimensions_of_bonding": 3, "is_polar": false, "nearest_neighbours_Å": {"Ga–Ga": 2.52, "Mg–Ga": 2.79, "Mg–Mg": 3.19, "Sr–Ga": 3.46}, "neighbours": {"Sr": "8 Ga at 3.46 Å and 8 Mg at 3.67 Å", "Mg1": "12 Mg (8 at 3.19 and 4 at 3.22 Å) [cuboctahedron]", "Mg2": "12 Mg (8 at 3.19 and 4 at 3.22 Å) [cuboctahedron]", "Mg3": "2 Ga at 2.79 Å (109° apart), 8 Mg (4 at 3.19 and 4 at 3.22 Å) and 2 Sr at 3.67 Å [cuboctahedron]", "Ga": "1 Ga at 2.52 Å, 4 Mg at 2.79 Å and 4 Sr at 3.46 Å"}, "lowest_mixture_of_other_formulas": [{"formula": "SrMg2Ga2", "space_group": "I4/mmm", "share_of_atoms": 0.556, "formation_energy_eV_per_atom": -0.39, "structure_is_from": "OQMD"}, {"formula": "Mg", "share_of_atoms": 0.444}], "energy_above_that_mixture_meV_per_atom": 3}, "structure": {"cell": {"a": 4.551, "c": 10.206}, "sites": [["Sr", "1a", 0, 0, 0], ["Mg", "1b", 0, 0, 0.5], ["Mg", "1d", 0.5, 0.5, 0.5], ["Mg", "4i", 0, 0.5, 0.2816], ["Ga", "2h", 0.5, 0.5, 0.1236]], "relaxed_in": "r²SCAN", "before_relaxation": {"source": "a calculated one from the Alexandria database", "space_group": "P4/mmm", "cell": {"a": 4.554, "c": 10.342}, "sites": [["Sr", "1a", 0, 0, 0], ["Mg", "1b", 0, 0, 0.5], ["Mg", "1d", 0.5, 0.5, 0.5], ["Mg", "4i", 0, 0.5, 0.2819], ["Ga", "2h", 0.5, 0.5, 0.1227]]}}, "notes_on_the_results": {"notes": ["The relaxed crystal is itself among the listed phases, one from Alexandria.", "No moments survive from a start with parallel spins."]}, "run_times": {"relaxation_and_ground_state": ["The learned potential PET-MAD, first guess at the structure, which DFT may not use (9 atoms): 14 s on 4 vCPUs (AMD EPYC).", "r²SCAN single point, 4 runs (9 atoms): from 4 s (144 k-points, light settings) to 32 s (75 k-points, spin-polarised) on 4 vCPUs (AMD EPYC), summing to 51 s.", "r²SCAN relaxation (9 atoms, 192 k-points, 4 steps): 16 s on 4 vCPUs (Intel Xeon Platinum 8375C).", "r²SCAN relaxation (9 atoms, 432 k-points, 4 steps): 11 s on 16 vCPUs (AMD EPYC).", "r²SCAN single point with band energies (9 atoms, 216 k-points, bands at 121 k-points): 25 s on 4 vCPUs (AMD EPYC).", "Together these used 10 vCPU-minutes."]}}